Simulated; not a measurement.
{"formula": "BaTe3O7", "space_group": "P2_1/c", "property": "spin–orbit splittings at the band edges", "method": {"name": "r²SCAN with spin–orbit coupling", "program": "dft", "known_error": "In our tests on 11 semiconductors with no atom heavier than tellurium, r²SCAN's split-off energies were typically 5% under the measured ones (in Carrier and Wei, arXiv:cond-mat/0403409), while its gaps are usually too narrow, and its spin splittings have had only one test against measurement (Sakano et al., arXiv:1205.3005)."}, "notes": ["The bands, and so the gap, were made self-consistent with spin–orbit coupling, with no atom moved.", "The crystal has an inversion, which with time reversal keeps every level twofold, so no band's spins are split.", "Coordinates of k are in the reciprocal axes of the conventional cell.", "The remaining notes are on the crystal's structure and ground state.", "The gap in r²SCAN is typically 20 to 30% too narrow, by our tests."], "values": {"r²SCAN_gap_without_the_coupling_eV": 3.65, "r²SCAN_gap_with_the_coupling_eV": 3.63, "valence_top_at": "zone-boundary point k = (0.5, 0, 0)", "conduction_bottom_at": "near k = (0, 0.37, 0)", "valence_spin_splitting_meV": 0, "valence_spin_splitting_coefficient_α_eV_Å": 0, "conduction_spin_splitting_meV": 0, "conduction_spin_splitting_coefficient_α_eV_Å": 0}, "structure": {"cell": {"a": 10.303, "b": 5.29, "c": 15.704, "beta": 121.15}, "sites": [["Ba", "4e", 0.0803, 0.2404, 0.3949], ["Te", "4e", 0.2356, 0.2281, 0.2079], ["Te", "4e", 0.3129, 0.7399, 0.1066], ["Te", "4e", 0.4235, 0.6952, 0.9074], ["O", "4e", 0.063, 0.2145, 0.7118], ["O", "4e", 0.1585, 0.5236, 0.0961], ["O", "4e", 0.1585, 0.0285, 0.0886], ["O", "4e", 0.2441, 0.7293, 0.4725], ["O", "4e", 0.2569, 0.6279, 0.7692], ["O", "4e", 0.3959, 0.1456, 0.4343], ["O", "4e", 0.4198, 0.1156, 0.6202]], "relaxed_in": "r²SCAN", "starting_structure": "a measured one from the Crystallography Open Database"}, "ground_state": {"method": "r²SCAN", "program": "dft", "energy_above_hull_meV_per_atom": 0, "magnetic_order": "none"}, "notes_on_the_results": {"notes": ["Without the coupling, neither edge is a threefold level that lies clear of the other bands, so no split-off energy is given."]}, "run_times": {"this_property": ["r²SCAN+SOC single point with band energies (44 atoms, 16 k-points, with a search for the band edges over many further k-points): 79 s on 16 vCPUs (AMD EPYC)."]}}